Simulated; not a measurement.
{"formula": "AgZnVO4", "space_group": "I-4", "property": "effective masses", "method": {"name": "r²SCAN without spin–orbit coupling or phonons, as the bare bands' conductivity masses, averaged over each edge's carriers at 300 K", "program": "The DFT code and BoltzTraP2 26.3.1", "known_error": "We have no test on bands as narrow as its holes', whose masses depend strongly on the functional, and whose real carriers often hop as small polarons, while in our tests the electrons' masses of 12 semiconductors were 8% off HSE06's."}, "notes": ["A carrier's mass is the harmonic mean over directions.", "The distance to the next band is the least at one k-point, among the states within 0.1 eV of the edge.", "Coordinates of k are in the reciprocal axes of the conventional cell.", "The remaining notes are on the crystal's structure and ground state.", "r²SCAN puts Cu's and Ag's filled d levels too high, so such a compound's gap is typically 0.8 to 1.5 eV too narrow, and can close."], "values": {"electron_mass_mₑ": 1.6, "electron_masses_by_direction_mₑ": {"in the ab plane": 2.1, "along c": 1.1}, "electron_density_of_states_mass_mₑ": 1.6, "effective_density_of_conduction_states_at_300_K_per_cm3": 5.2e+19, "conduction_bottom_at": "zone-boundary point k = (0, 0, 1)", "distance_to_the_next_conduction_band_eV": 0.65, "hole_mass_mₑ": 7.7, "hole_masses_by_direction_mₑ": {"in the ab plane": 7.2, "along c": 8.9}, "hole_density_of_states_mass_mₑ": 27, "effective_density_of_valence_states_at_300_K_per_cm3": 3.5e+21, "valence_top_at": "zone-boundary point k = (0.5, 0.5, 0)", "distance_to_the_next_valence_band_eV": 0.18}, "structure": {"cell": {"a": 5.113, "c": 8.162}, "sites": [["Ag", "2a", 0, 0, 0], ["Zn", "2b", 0, 0, 0.5], ["V", "2c", 0, 0.5, 0.25], ["O", "8g", 0.1582, 0.2746, 0.3704]], "relaxed_in": "r²SCAN", "starting_structure": "a calculated one from the Alexandria database"}, "ground_state": {"method": "r²SCAN", "program": "dft", "energy_above_hull_meV_per_atom": 19, "magnetic_order": "none"}, "run_times": {"this_property": ["r²SCAN single point with band energies, 3 runs (7 atoms, 5×5×5 k-mesh): from 16 s (bands at 78 k-points) to 36 s (bands at 303 k-points) on 4 vCPUs (AMD EPYC), summing to 69 s.", "r²SCAN single point with band energies, 2 runs (7 atoms, 5×5×5 k-mesh, bands at 320 k-points): 10 to 11 s each on 16 vCPUs (AMD EPYC).", "BoltzTraP2, band interpolation and Boltzmann transport (7 atoms, 4 bands, 607 irreducible k-points): 9 s on 4 vCPUs (Intel Xeon).", "Together these used 11 vCPU-minutes."]}}